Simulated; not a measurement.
{"formula": "MgAu3Ga", "space_group": "Pmmn", "property": "electric field gradients and quadrupole couplings", "method": {"name": "r²SCAN", "program": "dft", "known_error": "These runs use's own PAW data, which differ from the ground state's."}, "notes": ["The gradients are for atoms at rest. Vzz is the tensor's principal value of largest size. A coupling is the size of eQVzz/h, for the isotope's tabulated quadrupole moment Q (Stone, IAEA, INDC(NDS)-0833, 2021). A site's number counts its element's sites in the structure's order.", "Spin–orbit coupling is left out, which can move the gradients at and beside Au. In our tests it moved some heavy elements' by next to nothing, and Bi's in Bi₂Se₃ by over half."], "caution": "Some of these results are doubtful; see the notes after them.", "values": {"sites": {"Mg": {"Vzz_1e21_V_per_m2": 1.87, "asymmetry": 0.87, "isotope": "25Mg", "quadrupole_coupling_size_MHz": 8.97, "highest_NQR_line_MHz": 2.42}, "Au1": {"Vzz_1e21_V_per_m2": -8.0, "asymmetry": 0.31, "Vzz_axis": "along c (towards a neighbouring Ga)", "isotope": "197Au", "quadrupole_coupling_size_MHz": 106, "highest_NQR_line_MHz": 53.7}, "Au2": {"Vzz_1e21_V_per_m2": -15.8, "asymmetry": 0.42, "Vzz_axis": "along b (towards a neighbouring Au)", "isotope": "197Au", "quadrupole_coupling_size_MHz": 209, "highest_NQR_line_MHz": 107}, "Ga": {"Vzz_1e21_V_per_m2": -8.59, "asymmetry": 0.25, "isotope": "69Ga", "quadrupole_coupling_size_MHz": 35.5, "highest_NQR_line_MHz": 17.9}}}, "structure": {"origin_choice": 2, "cell": {"a": 4.471, "b": 5.666, "c": 7.201}, "sites": [["Mg", "2a", 0.25, 0.25, 0.1408], ["Au", "2b", 0.25, 0.75, 0.0782], ["Au", "4e", 0.25, 0.0044, 0.7251], ["Ga", "2b", 0.25, 0.75, 0.4304]], "relaxed_in": "r²SCAN", "starting_structure": "a calculated one from the Alexandria database"}, "ground_state": {"method": "r²SCAN", "program": "dft", "energy_above_hull_meV_per_atom": 66, "magnetic_order": "none"}, "notes_on_the_results": {"notes": ["By Löwdin's projections in the DFT code, Au1's d orbitals hold 9.76 electrons, and dxy + dx²−y² − (dxz + dyz)/2 − dz² is +0.07, with z along the axis of Vzz; Au2's d orbitals hold 9.71 electrons, and dxy + dx²−y² − (dxz + dyz)/2 − dz² is +0.02, with z along the axis of Vzz. These counts move charge from anions to cations, so they compare only between sites with like neighbours, and to about 0.03 electron. A positive imbalance makes Vzz more positive, but uneven p orbitals, which aren't counted, often outweigh it.", "The gradient at Au1 and Au2 is less sure than the known error says. Those of linear gold(I) were 11 to 38% too small, and those of square-planar gold(III) up to 1.9 mm/s off, most of all where the measured one is near zero.", "At Mg and Ga, a coarser mesh of k-points may change the gradient by up to a quarter, or by 0.04 × 10²¹ V/m² where it is small.", "Where the asymmetry is near 1, Vzz's sign and axis say little."]}, "run_times": {"this_property": ["r²SCAN single point with electric field gradients (10 atoms, 2,080 k-points): 3.6 min on 4 vCPUs (Intel Xeon).", "r²SCAN single point with electric field gradients on a coarser k-mesh as a check (10 atoms, 960 k-points): 69 s on 4 vCPUs (Intel Xeon).", "r²SCAN single point (10 atoms, 480 k-points): 34 s on 4 vCPUs (Intel Xeon).", "Together these used 21 vCPU-minutes."]}}